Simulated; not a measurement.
{"formula": "Ca5P8", "space_group": "C2/m", "property": "electric field gradients and quadrupole couplings", "method": {"name": "r²SCAN", "program": "dft", "known_error": "In our tests on 74 crystals, 83 quadrupole couplings of various elements lay typically 10% from the measured ones, and within 25% four times in five, though small ones can be far off."}, "notes": ["The gradients are for atoms at rest. Vzz is the tensor's principal value of largest size. A coupling is the size of eQVzz/h, for the isotope's tabulated quadrupole moment Q (Stone, IAEA, INDC(NDS)-0833, 2021). A site's number counts its element's sites in the structure's order.", "The remaining notes are on the crystal's structure and ground state.", "The gap in r²SCAN is typically 20 to 30% too narrow, by our tests."], "values": {"sites": {"Ca1": {"Vzz_1e21_V_per_m2": 4.3, "asymmetry": 0.06, "Vzz_axis": "towards a neighbouring P", "isotope": "43Ca", "quadrupole_coupling_size_MHz": 4.24, "highest_NQR_line_MHz": 0.908}, "Ca2": {"Vzz_1e21_V_per_m2": -2.12, "asymmetry": 0.01, "Vzz_axis": "towards a neighbouring P", "isotope": "43Ca", "quadrupole_coupling_size_MHz": 2.1, "highest_NQR_line_MHz": 0.449}, "Ca3": {"Vzz_1e21_V_per_m2": 0.189, "asymmetry": 0.02, "Vzz_axis": "at 79° to its shortest bond (to P)", "isotope": "43Ca", "quadrupole_coupling_size_MHz": 0.186, "highest_NQR_line_MHz": 0.04}, "P1": {"Vzz_1e21_V_per_m2": 11.2, "asymmetry": 0.11}, "P2": {"Vzz_1e21_V_per_m2": 1.47, "asymmetry": 0.39}, "P3": {"Vzz_1e21_V_per_m2": 11.2, "asymmetry": 0.16}}}, "structure": {"cell": {"a": 6.911, "b": 11.9, "c": 7.487, "beta": 108.19}, "sites": [["Ca", "2a", 0, 0, 0], ["Ca", "4g", 0, 0.3251, 0], ["Ca", "4h", 0, 0.1654, 0.5], ["P", "4i", 0.2784, 0, 0.7422], ["P", "4i", 0.4474, 0, 0.3367], ["P", "8j", 0.2315, 0.3476, 0.7401]], "relaxed_in": "r²SCAN", "starting_structure": "a calculated one from the Materials Project"}, "ground_state": {"method": "r²SCAN", "program": "dft", "energy_above_hull_meV_per_atom": 0, "magnetic_order": "none"}, "run_times": {"this_property": ["r²SCAN single point with electric field gradients (13 atoms, 160 k-points): 8 s on 16 vCPUs (AMD EPYC)."]}}